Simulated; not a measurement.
{"property": "local vibrational modes of a defect", "host": "bulk 2H-WSe₂", "formula": "WSe2", "defect": "Mo on a site of W paired with P on a site of Se", "symbol": "Mo_W–P_Se", "charge": "-1", "space_group_of_the_host": "P6_3/mmc", "series": ["Local modes of P on a site of Se paired with another defect, in bulk 2H-WSe₂", "Local modes of Mo_W–P_Se in bulk 2H-WSe₂, by charge", "Local modes of Mo_W–P_Se(-1) across hosts"], "method": "Every value is calculated by DFT, and not measured, in the plane-wave PAW program VASP 6.6.1, and is in the meta-GGA r²SCAN unless it's under another method's name. The cell has 72 sites, on the measured lattice (Schutte et al., Journal of Solid State Chemistry, 1987, doi:10.1016/0022-4596(87)90057-0), with one mean-value k-point, a cutoff of 500 eV and the PAW files Mo_sv_GW, P_GW, Se_GW and W_sv_GW. Its charge has a uniform background, and its forces no correction for that. Each run began with a rough one in PBEsol, from neutral atoms, whose mismatch in charge can set off a BRMIX warning there. The form and spin that it starts from were the lowest at this charge in HSE06, in a search of many sites, shapes and spins in our DFT code, on an earlier build, in which this charge is stable for some Fermi levels. That leaves out states whose carrier spreads into the host's bands. Such a search misses a lower form in about 4% of cases. r²SCAN relaxed that start, and moved the light atom (P#1) by ±0.02 Å along three axes. The other force constants began as the perfect supercell's in r²SCAN, with guessed springs for new bonds. Those that a local mode needs were then calculated, by further moves along it, until at least 95% of it lay along calculated moves. That analysis is by our own code. To compare methods, the screened hybrid HSE06 and the GGAs PBEsol and RPBE were each set to relax the defect in that cell, and to move it there along the highest of those modes, up to three (only the highest of a degenerate set), allowing for a small change in their shape. All keep that one lattice. Each method's own would change its values. There is no dispersion term, spin–orbit coupling, temperature or zero-point expansion of the lattice.", "lab_check": "For modes of heavier atoms, r²SCAN passed a check against 45 measured lines in semiconductors, with none in an oxide. It found no mode for one. Its harmonic values of the rest were 2.0% off on average and 9% at worst, and its changes between defects in one host were 8% off, with the right sign in 269 of the 270 that were over 3%. HSE06 was about 2% off, and PBEsol and RPBE 3 to 4% too low. Over both H and heavier atoms, 45 isotope shifts were 4.6% off. Most of the measured lines were read in abstracts, reviews and tables, and no mode in a gap of the host's bands was among them.", "known_error": "In 95 defects in oxides, nitrides and other crystals with wide gaps, a cell of about twice this size changed local modes by 0.5% on average and 2.6% at most, but for one that relaxed otherwise. A 2×2×2 k-mesh changed those of about 120 defects by 0.2% on average and 3% at most. Harder PAW files at 950 eV changed 115 defects' modes by 0.5% on average and 7% at most. Moving every atom changed three defects' by at most 0.2%. A mode near a band's edge can count as local in one cell and not in another, and one can be missed if it's weakly localised, above all in a gap, or if it lies mostly on a displaced neighbour. Under 1,000 cm⁻¹ HSE06's values, which come from its forces, are now and then rough. ", "definitions": "A local mode here lies outside the perfect crystal's phonon bands (over 1% above their top, or in a gap and 2.5% clear of them), and has at least 30% of its kinetic energy on the light atoms and their neighbours. The defect's other atoms may have modes of their own, which are given apart, and only where they were calculated and lie over 2% above the bands. The point group is that of the atoms within about 3 Å of the defect, to 0.05 Å. Modes that it makes degenerate are given as one, at their mean, since the cell's shape and its k-points can split them, and can lower the point group too. Wavenumbers are harmonic unless they're called anharmonic, and are for each element's commonest isotope. Whether a mode shows in infrared absorption or Raman scattering isn't calculated. A light atom's force constants and own wavenumbers are with every other atom held, along its three principal axes, and aren't lines of a spectrum. Its quartiles are those of the wavenumbers among which its kinetic energy along that axis is shared once all atoms move. Inside the host's bands these are rough, since they rest mostly on the perfect crystal's force constants, and are no sharp lines. A small v is a vacancy.", "structure_in_r²SCAN": {"shape": "One P lies on a 3-fold site of Se, with 2 W at 2.43 Å and 1 Mo at 2.44 Å. One Mo lies on a 6-fold site of W, with 1 P at 2.44 Å, 5 Se at 2.52 to 2.53 Å and 2 W at 3.21 to 3.22 Å. Those two atoms are 2.44 Å apart.", "point_group": "Cs", "atoms_Å": {"P#1": "0.000 0.000 0.000", "W#2": "1.603 -0.925 1.574", "W#3": "0.001 1.851 1.574", "Mo#4": "-1.612 -0.930 1.579", "Se#5": "-0.001 0.000 3.278", "Se#6": "-1.630 -2.820 -0.093"}, "largest_force_left_eV/Å": 0.008}, "electrons_in_r²SCAN": {"net_spin_μB": 0, "least_gap_within_one_spin_at_the_k_point_eV": 1.55, "energies_of_other_net_spins_above_it_unrelaxed_eV": {"2 μB": 1.55}}, "top_of_the_host's_phonon_bands_in_r²SCAN": "313 cm⁻¹, from the force constants of a perfect cell of 120 sites. Those lack the long-range field of the longest longitudinal optical waves, which may lie higher, or in a gap. Without that field a gap among the optical bands can also close, and a mode in it then isn't listed.", "local_modes": [{"r²SCAN_wavenumber_cm⁻¹": 388, "degeneracy": 1, "lies": "24% above the host's phonon bands", "shares_of_its_kinetic_energy": {"P#1": 0.81, "Mo#4": 0.1, "W#2": 0.03, "W#3": 0.03}, "moves_for_a_longest_of_1": {"P#1": "-0.02 0.00 -1.00", "W#2": "0.04 -0.02 0.07", "W#3": "0.00 0.05 0.07", "Mo#4": "-0.07 -0.04 0.18"}, "changes_of_bonds_with_those_moves": {"P#1–W#2": 0.74, "P#1–W#3": 0.73, "P#1–Mo#4": 0.81}, "direction_of_P#1's_move": "1° from the c axis", "by_method_cm⁻¹": {"r²SCAN": 388, "HSE06": 396, "PBEsol": 379, "RPBE": 375}, "methods'_range_as_%_of_their_mean": 5.5}, {"r²SCAN_wavenumber_cm⁻¹": 345, "degeneracy": 1, "lies": "10% above the host's phonon bands", "shares_of_its_kinetic_energy": {"P#1": 0.83, "Mo#4": 0.07, "W#2": 0.06, "W#3": 0.02}, "moves_for_a_longest_of_1": {"P#1": "-0.80 0.59 -0.03", "W#2": "0.07 -0.05 0.06", "W#3": "0.03 -0.04 -0.04", "Mo#4": "0.13 -0.07 -0.08"}, "changes_of_bonds_with_those_moves": {"P#1–W#2": 0.88, "P#1–W#3": -0.49, "P#1–Mo#4": -0.39}, "direction_of_P#1's_move": "88° from the c axis", "by_method_cm⁻¹": {"r²SCAN": 345, "HSE06": 348, "PBEsol": 333, "RPBE": 334}, "methods'_range_as_%_of_their_mean": 4.3}, {"r²SCAN_wavenumber_cm⁻¹": 343, "degeneracy": 1, "lies": "9% above the host's phonon bands", "shares_of_its_kinetic_energy": {"P#1": 0.76, "Mo#4": 0.16, "W#3": 0.04}, "moves_for_a_longest_of_1": {"P#1": "0.55 0.83 0.10", "W#3": "-0.01 -0.08 -0.06", "Mo#4": "-0.12 -0.13 0.18"}, "changes_of_bonds_with_those_moves": {"P#1–W#2": -0.13, "P#1–W#3": -0.79, "P#1–Mo#4": 0.87}, "direction_of_P#1's_move": "84° from the c axis", "by_method_cm⁻¹": {"r²SCAN": 343, "HSE06": 346, "PBEsol": 330, "RPBE": 330}, "methods'_range_as_%_of_their_mean": 4.8}, {"r²SCAN_wavenumber_cm⁻¹": 319, "degeneracy": 1, "lies": "2% above the host's phonon bands, but so near them that the longest longitudinal optical waves, which the cell lacks, may reach it", "motion": "It's mostly a motion of other atoms, with under a tenth of its kinetic energy on P#1.", "shares_of_its_kinetic_energy": {"Mo#4": 0.42, "Se#5": 0.13, "P#1": 0.06, "Se#6": 0.06}, "moves_for_a_longest_of_1": {"P#1": "0.35 0.19 -0.56", "W#2": "0.04 -0.02 -0.07", "W#3": "0.00 0.05 -0.08", "Mo#4": "-0.50 -0.32 -0.81", "Se#5": "0.24 0.13 0.56", "Se#6": "0.02 0.18 0.39"}, "changes_of_bonds_with_those_moves": {"P#1–W#2": 0.19, "P#1–W#3": 0.21, "P#1–Mo#4": 0.59}}], "light_atoms_in_r²SCAN": [{"atom": "P#1", "neighbours_Å": {"W#2": 2.429, "W#3": 2.43, "Mo#4": 2.441}, "principal_axes": [{"axis": "0.12 0.06 0.99", "force_constant_eV/Å²": 15.0, "own_wavenumber_cm⁻¹": 363, "quartiles_cm⁻¹": [390, 390, 390]}, {"axis": "-0.55 0.83 0.02", "force_constant_eV/Å²": 12.2, "own_wavenumber_cm⁻¹": 327, "quartiles_cm⁻¹": [340, 340, 340]}, {"axis": "0.82 0.55 -0.13", "force_constant_eV/Å²": 11.2, "own_wavenumber_cm⁻¹": 314, "quartiles_cm⁻¹": [280, 340, 340]}]}], "bonds_by_method_Å": {"mean from P#1 to W#2 and W#3": {"r²SCAN": 2.43, "HSE06": 2.428, "PBEsol": 2.438, "RPBE": 2.447}}, "host_crystal": {"primitive_cell_Å": ["3.2820 0.0000 0.0000", "-1.6410 2.8423 0.0000", "0.0000 0.0000 12.9600"], "supercell_matrices": {"72 sites": [[-2, 2, 0], [-4, -2, 0], [1, 0, 1]]}}, "run_times": ["r²SCAN relaxation, force constants and local modes, in VASP, in the small cell (72 atoms): 2,514 s on 16 vCPUs (AMD EPYC).", "HSE06 relaxation and displacements, in VASP, in the small cell (72 atoms): 4,988 s on 32 vCPUs (AMD EPYC).", "PBEsol relaxation and displacements, in VASP, in the small cell (72 atoms): 730 s on 16 vCPUs (Intel Xeon).", "RPBE relaxation and displacements, in VASP, in the small cell (72 atoms): 592 s on 16 vCPUs (AMD EPYC).", "r²SCAN single point at another spin, in VASP, in the small cell (72 atoms): 325 s on 32 vCPUs (AMD EPYC)."]}